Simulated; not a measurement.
{"what": "the Si 2p and O 1s XPS lines at a defect", "defect": "a vacancy of O", "place": "5.1 Å into the amorphous SiO₂ from interface 2, Si(111) under SiO₂", "stack": "SiO₂ on Si(111)", "series": ["XPS lines: the O vacancy in a stack of SiO₂ on Si(111), by its depth at interface 2, Si(111) under SiO₂"], "model": "The clean cell has 273 atoms and is 11.5 × 13.3 Å in the plane. It repeats 18 Å of Si and 12 Å of amorphous SiO₂, with no vacuum. In the plane the Si has r²SCAN's lattice constant (a = 5.444 Å). The film is one small, fully bonded network of about 2.3 g/cm³, which stands in for the glass. The channel's atoms with one, two and three bonds to O number 10, 1 and 0 at interface 1, and 10, 0 and 0 at interface 2. The cell is one of 48 networks that were annealed by switching bonds under a model of springs, with six H atoms on chosen sorts of site. The learned potential PET-MAD relaxed the lowest, and r²SCAN chose among eight for a low energy, a clean gap, a small field in the channel and a usual density. The cell was aged until 47 anneals and pushes with PET-MAD proposed nothing that r²SCAN put 0.01 eV lower. r²SCAN then relaxed its atoms and its period. A real interface has many local structures, and this is only one.", "method": "XPS binding energies by ΔSCF in VASP 6.6.1, with plane waves to 420 eV and PAW potentials, in the screened hybrid HSE06, the meta-GGA r²SCAN and the GGA PBEsol, each self-consistent. A binding energy is the total energy with one core electron taken from one atom, less the ground state's, with the atoms held. The valence electrons relax about the hole. The hole is spherical and has no spin, and the other core electrons are frozen, so there are no multiplets, spin–orbit splittings, satellites or widths. The structures were relaxed beforehand in our DFT code's HSE06. The runs have the one k-point (¼, ¼, ¼). The electron leaves the cell, and the hole's periodic images are removed by this study's own solution of Komsa and Pasquarello's model, with the layers' calculated optical permittivities. That leaves a lone hole at its nearest interface, with the thick layer on each side going on for ever, and with any layer of under 8.5 Å between them as it is. No layer has free carriers. The defect has the lowest form that a search found near its site, from starts that were built by rule or proposed by learned potentials. It's named as it was built, and its bonds show what it became. Only a few of the added and near atoms have a hole. Most near ones were picked for a bond to an added atom or for the largest change of their potential in our DFT code, so they aren't typical. Each charge has the spin that a search for lower electronic states found in our DFT code, and keeps it with the hole. Of the charges that stayed at the defect, those given are up to three that HSE06 has lowest as the Fermi level crosses the gap of Si, with the one at its top, and the neutral one of a bare O vacancy. None under −4 was tried, and those over +4 only for some impurities and added protons. The defect's own images are removed by that model too, with static permittivities, and its cell is lined up with the clean stack at the far atoms. The PAW files are H, O and Si_GW. VASP's warning from BRMIX comes once, as a charged cell's run starts from neutral atoms' densities, and is harmless there. Where mixing didn't settle, a run went on by direct minimisation, and any error from FEXCP is that first try's.", "known_errors": "Against measurements, this study's HSE06 values (r²SCAN's at metals) were off on average by 0.32 eV (28.4%) in 55 shifts of atoms at interfaces or defects (with the right sign in 50 of the 51 of 0.3 eV or more), 0.33 eV (12.1%) in 16 shifts between layers (with the right sign in 16 of the 16 of 0.3 eV or more) and 0.42 eV (42% of a typical shift of 1 eV) in 38 lines counted from another element's or from a metal's Fermi level. Our marks are 25% with nine right signs in ten for each of the first two groups, and 0.5 eV for the third. By those, the first misses. Without GeO₂'s values, whose miss led us to change Ge's PAW file, the first group was 0.29 eV (26.6%) off, and the first misses. 49 more measured values have no calculated one. A measured peak's assignment to a bonding is itself often inferred, and some were measured on another shell, as Ga's and Ge's 3d. Of the shifts in the first two groups, Si's 36 were 0.20 eV (10.8%) off; O's 12 were 0.50 eV (32.1%) off. As a test of the frozen core, HSE06's shifts between gas molecules were set against all-electron ΔSCF in PySCF: Si 2p was, on average over 5 shifts, 0.26 eV (12%) too large; O 1s was, on average over 15 shifts, 0.02 eV (1%) off. In r²SCAN, a cell of twice the area moved six shifts in three clean stacks by up to 0.04 eV (4% of a shift of 1 eV), and a 4 × 4 mesh of k-points by up to 0.01. A shift between two layers includes this model's interface dipole. Its error can only be judged from the band offsets, which have the functional's own error too. In our DFT code's HSE06 its barrier for holes from Si into amorphous SiO₂, as a mean over its interfaces, is 0.90 eV (20%) under the median of 4 laboratories' measurements. Over this study's defects the size checks average 0.02, 0.03 and 0.07 eV at charges 0, ±1 and ±2 (about 9, 3 and 6% of the initial-state changes), though far-reaching forms have none. At ±3 and ±4, where few have one, the correction for the defect's images averages 0.4 eV (25%). No higher charge has one, so those are the least sure. ", "conventions": "A shift is positive where the binding energy is higher, and counts from a layer's mean line in the clean stack: Si 2p from that of the Si and O 1s from that of the amorphous SiO₂. A mean line is that of the layer's regular inner atoms, with their mean initial state and the mean screening of up to three of them. A shift's initial-state part is that of the core's Kohn–Sham level in the ground state, and its final-state part is the rest, which comes from how the hole is screened. Each binding energy is calculated as a difference from the same line in a gas, and put on an absolute scale by the measured Si 2p at 107.3 eV in SiH₄ (as given in Ozaki, arXiv:1607.05544, 2016) and O 1s at 539.9 eV in H₂O (as given in Huang, J. Chem. Theory Comput., 20, 7990, 2024). A shift uses no measured value. The valence edge of Si is its bulk's, at the layer's middle in the clean stack, in each functional's own bands, and a crystal's includes spin–orbit coupling. Its distance from this cell's last filled level is our DFT code's, with r²SCAN's for PBEsol. A measurement from the Fermi level is higher by that level's height over the edge. An IAO charge is an atom's charge in our DFT code's intrinsic atomic orbitals, in HSE06, without the hole. Atoms keep their numbers in the clean stack. A depth counts from the plane that divides two layers, which an interface's own atoms can lie on either side of. Both interfaces are Si(111) under SiO₂. Added atoms follow the last. A change is an atom's binding energy with the defect, less its own in the clean stack. Places in Å count from the defect's centre, with z across the layers. A size check is what a cell of twice the area, relaxed again, would add to a line's initial-state part, going by the potential at that atom in our DFT code's HSE06. The values don't include it.", "mean_lines_of_the_clean_stack": [{"line": "Si 2p", "layer": "Si", "inner_atoms": 96, "of_which_a_hole_counts_in_the_mean": 1, "shift_eV": "the zero", "Si 2p binding energy from the valence edge of Si, eV": {"HSE06": 99.15, "r²SCAN": 99.3, "PBEsol": 99.62}, "standard_deviation_of_their_initial_state_shifts_in_PBEsol_eV": 0.06, "slope_of_the_layer's_initial_state_shifts_along_z_in_PBEsol_eV_per_nm": 0.0, "part of the line that is screening by the other layers, in the continuum model, eV": 0.03}, {"line": "Si 2p", "layer": "amorphous SiO₂", "inner_atoms": 20, "of_which_a_hole_counts_in_the_mean": 3, "shift_eV": {"HSE06": 3.85, "r²SCAN": 3.96, "PBEsol": 3.58}, "Si 2p binding energy from the valence edge of Si, eV": {"HSE06": 103.0, "r²SCAN": 103.26, "PBEsol": 103.21}, "standard_deviation_of_their_initial_state_shifts_in_PBEsol_eV": 0.15, "slope_of_the_layer's_initial_state_shifts_along_z_in_PBEsol_eV_per_nm": 0.16, "part of the line that is screening by the other layers, in the continuum model, eV": -0.21}, {"line": "O 1s", "layer": "amorphous SiO₂", "inner_atoms": 45, "of_which_a_hole_counts_in_the_mean": 3, "shift_eV": "the zero", "O 1s binding energy from the valence edge of Si, eV": {"HSE06": 532.16, "r²SCAN": 532.48, "PBEsol": 532.66}, "standard_deviation_of_their_initial_state_shifts_in_PBEsol_eV": 0.13, "slope_of_the_layer's_initial_state_shifts_along_z_in_PBEsol_eV_per_nm": 0.16, "part of the line that is screening by the other layers, in the continuum model, eV": -0.2}], "the_same_atoms_in_the_clean_stack": [{"atom": "Si165", "place": "3.5 Å into the amorphous SiO₂ from interface 2", "bonds_angstrom": {"O196": 1.602, "O236": 1.607, "O194": 1.615, "O209": 1.62}, "iao_charge": 1.85, "Si 2p shift, eV": {"HSE06": 3.68, "r²SCAN": 3.79, "PBEsol": 3.42}, "parts_of_PBEsol's_shift_eV": {"initial_state": 1.22, "final_state": 2.2}}, {"atom": "Si167", "place": "6.0 Å into the amorphous SiO₂ from interface 1", "bonds_angstrom": {"O267": 1.6, "O251": 1.601, "O215": 1.612, "O194": 1.613}, "iao_charge": 1.83, "Si 2p shift, eV": {"HSE06": 3.72, "r²SCAN": 3.83, "PBEsol": 3.46}, "parts_of_PBEsol's_shift_eV": {"initial_state": 1.12, "final_state": 2.34}}, {"atom": "O268", "place": "5.8 Å into the amorphous SiO₂ from interface 2", "bonds_angstrom": {"Si172": 1.61, "Si171": 1.615}, "bond_angles_degrees": [123], "iao_charge": -0.91, "O 1s shift, eV": {"HSE06": -0.26, "r²SCAN": -0.27, "PBEsol": -0.26}, "parts_of_PBEsol's_shift_eV": {"initial_state": -0.21, "final_state": -0.05}}], "with_the_defect": [{"charge": "0", "net_spin_moment_mu_B": 0, "Fermi levels at which our DFT code's HSE06 has it lowest of the charges that stayed at the defect, in eV over the valence edge of Si where that layer comes nearest, in a gap of 1.13 eV": [0.0, 1.13], "place": "5.1 Å into the amorphous SiO₂ from interface 2", "new_bonds_angstrom": {"Si165–Si167": 2.37}, "atoms_with_a_hole": [{"atom": "Si165", "which": "1.4 Å from the defect's centre", "place": "3.7 Å into the amorphous SiO₂ from interface 2", "bonds_angstrom": {"O236": 1.619, "O196": 1.622, "O209": 1.637, "Si167": 2.375}, "iao_charge": 1.41, "Si 2p shift, eV": {"HSE06": 3.08, "r²SCAN": 3.14, "PBEsol": 2.86}, "parts_of_PBEsol's_shift_eV": {"initial_state": 1.08, "final_state": 1.78}, "change_eV": {"HSE06": -0.6, "r²SCAN": -0.65, "PBEsol": -0.56}, "parts_of_PBEsol's_change_eV": {"initial_state": -0.14, "final_state": -0.42}, "size_check_eV": 0.01}, {"atom": "Si167", "which": "1.3 Å from the defect's centre", "place": "6.0 Å into the amorphous SiO₂ from interface 2", "bonds_angstrom": {"O267": 1.616, "O251": 1.62, "O215": 1.632, "Si165": 2.375}, "iao_charge": 1.39, "Si 2p shift, eV": {"HSE06": 3.11, "r²SCAN": 3.17, "PBEsol": 2.89}, "parts_of_PBEsol's_shift_eV": {"initial_state": 1.04, "final_state": 1.85}, "change_eV": {"HSE06": -0.61, "r²SCAN": -0.66, "PBEsol": -0.57}, "parts_of_PBEsol's_change_eV": {"initial_state": -0.09, "final_state": -0.48}, "size_check_eV": 0.0}, {"atom": "O268", "which": "2.7 Å from the defect's centre", "place": "5.8 Å into the amorphous SiO₂ from interface 2", "bonds_angstrom": {"Si172": 1.62, "Si171": 1.627}, "bond_angles_degrees": [120], "iao_charge": -0.92, "O 1s shift, eV": {"HSE06": -0.1, "r²SCAN": -0.12, "PBEsol": -0.14}, "parts_of_PBEsol's_shift_eV": {"initial_state": 0.01, "final_state": -0.15}, "change_eV": {"HSE06": 0.15, "r²SCAN": 0.15, "PBEsol": 0.12}, "parts_of_PBEsol's_change_eV": {"initial_state": 0.22, "final_state": -0.1}, "size_check_eV": 0.0}], "near_atoms_angstrom": {"Si167": [0.81, 0.37, -0.93], "Si165": [0.12, 0.41, 1.35], "O267": [1.22, -1.03, -1.64], "O215": [-0.01, 1.19, -2.06], "O236": [0.96, -0.75, 2.1], "O196": [-1.33, 0.38, 2.06], "O251": [2.22, 1.06, -0.55], "O209": [0.77, 1.88, 1.66], "O268": [-2.49, -0.51, -0.76], "O200": [-1.62, -2.91, -0.07], "Si172": [-2.67, -2.1, -0.98], "Si171": [-3.02, 0.54, -1.88], "O224": [-2.72, 2.0, -1.34], "Si159": [0.95, -1.96, -2.92], "Si189": [0.72, 3.44, 1.27], "Si164": [2.3, -1.51, 2.54], "O249": [0.8, 3.76, -0.32]}, "PBEsol's initial-state changes of the near atoms' lines, with no hole, eV": {"Si167 2p": -0.09, "Si165 2p": -0.14, "O267 1s": 0.07, "O215 1s": 0.11, "O236 1s": 0.02, "O196 1s": 0.04, "O251 1s": -0.05, "O209 1s": -0.04, "O268 1s": 0.22, "O200 1s": 0.12, "Si172 2p": 0.11, "Si171 2p": 0.11, "O224 1s": 0.08, "Si159 2p": 0.09, "Si189 2p": -0.07, "Si164 2p": 0.01, "O249 1s": -0.02}}], "agreement_of_the_functionals_on_the_changes": {"margin": 0.1, "all methods": {"on_each_atom's_sign": {"agree": 3, "disagree": 0}, "on_each_pair's_order": {"agree": 2, "disagree": 0, "too_close_to_tell": 1}}, "r²SCAN against HSE06": {"on_each_atom's_sign": {"agree": 3, "disagree": 0}, "on_each_pair's_order": {"agree": 2, "disagree": 0, "too_close_to_tell": 1}, "mean_difference": -0.0333, "mean_absolute_difference_as_percent_of_the_mean_size": 7.4, "mean_absolute_difference_in_changes_between_atoms_as_percent_of_their_mean_size": 6.6}, "PBEsol against HSE06": {"on_each_atom's_sign": {"agree": 3, "disagree": 0}, "on_each_pair's_order": {"agree": 2, "disagree": 0, "too_close_to_tell": 1}, "mean_difference": 0.0167, "mean_absolute_difference_as_percent_of_the_mean_size": 8.1, "mean_absolute_difference_in_changes_between_atoms_as_percent_of_their_mean_size": 9.2}}, "median minutes for one hole on 32 CPUs, with each functional starting from the last one's orbitals": {"PBEsol": 5.2, "r²SCAN": 5.6, "HSE06": 20.4}, "run_times": ["single points of the ground state in VASP, in PBEsol, then r²SCAN, then HSE06, 2 runs (272 to 273 atoms): 2,961 to 3,846 s each on 32 vCPUs (AMD EPYC).", "single points with a core hole in VASP, in PBEsol, then r²SCAN, then HSE06, 13 runs (272 to 273 atoms): 1,249 to 3,149 s each on 32 vCPUs (AMD EPYC, Intel Xeon)."]}